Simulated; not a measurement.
{"formula": "Cu2Hg0.5Co0.5SnS4", "space_group": "I-42m", "property": "random alloy", "of": {"alloy": "Cu2Hg1-xCoxSnS4", "x": 0.5}, "method": {"name": "r²SCAN on a special quasirandom cell of 128 atoms, at 0 K and without the entropy of mixing; the gap is HSE06's without spin–orbit coupling, from that cell's highest filled level to its lowest empty one", "program": "The DFT code, and icet 4.0 for the arrangement", "known_error": "We have no test on such alloys, and in our tests on seven alloys with a gap and no moments, whose interaction parameters were between 0 and 0.25 eV, those lay 0.03 eV from measured or fitted values on average, usually above."}, "notes": ["In our tests two codes' mixing energies differed by up to 1.3 meV per atom, which here would be 0.04 eV in the interaction parameter.", "Without a U, r²SCAN's gap in a compound with moments on an open d shell can be several times too narrow, or missing.", "r²SCAN can choose the wrong magnetic order for an end member, or give one to a crystal that really has none.", "Spin–orbit coupling is left out, which may narrow the gap.", "The distances are means over each shared site's 4 nearest atoms."], "structure": {"cell": {"a": 5.472, "c": 10.857}, "sites": [["Cu", "4d", 0, 0.5, 0.25], [{"Hg": 0.5, "Co": 0.5}, "2a", 0, 0, 0], ["Sn", "2b", 0, 0, 0.5], ["S", "8i", 0.2514, 0.2514, 0.3638]], "relaxed_in": "r²SCAN", "starting_structure": "one between the relaxed Cu2HgSnS4 and Cu2CoSnS4, both begun in the structure of Cu2HgSnS4, which is a calculated one from the Materials Project"}, "values": {"band_gap_eV": null, "mixing_energy_meV_per_atom": 5.2, "interaction_parameter_eV_per_shared_site": 0.167, "formation_energy_eV_per_atom": -0.421, "net_spin_moment_μB_per_atom": 0.0, "mean_sizes_of_spin_moments_in_atomic_spheres_μB": {"Co": 2.27}, "density_g_per_cm3": 5.15, "volume_Å3_per_atom": 20.32, "volume_above_vegards_law_percent": -0.1, "mean_nearest_neighbour_distances_Å": {"Hg–S": 2.55, "Co–S": 2.3}}, "ground_state": {"method": "r²SCAN", "program": "dft", "energy_above_hull_meV_per_atom": 12}, "notes_on_the_results": {"notes": ["Its gap in HSE06 has no value. The magnetic cell is over our size limit for HSE06, of about 1370 valence electrons.", "Among measured and predicted phases the hull is of Cu3SnS4 (I-42m), CuCo2S4 (Fd-3m), Sn2S3 (Pnma), Hg and SnS2 (P-3m1), and lies 7 meV per atom below the end members in this structure, from which the mixing energy is taken.", "The cell's spins were started in the antiferromagnetic order that was found for Cu2CoSnS4. No other start was tried, so a lower state may exist, and a real alloy's spins may be disordered. The mixing energy is taken from each end member's own lowest state, which for Cu2HgSnS4 has no moments.", "The structure is the supercell's average, in Cu2HgSnS4's symmetry, and the atoms lie up to 0.17 Å from its sites. A learned potential took the relaxation's first steps, and DFT finished it.", "The formation energy is relative to fcc Cu, ferromagnetic fcc Co (lower in r²SCAN than its usual form), solid Hg, grey Sn and orthorhombic S₈."]}, "run_times": {"this_property": ["r²SCAN single point, 5 runs (8 atoms): from 10 s (200 k-points, light settings) to 21 s (600 k-points) on 4 vCPUs (AMD EPYC), summing to 73 s.", "r²SCAN relaxation (8 atoms, 245 k-points, 4 steps): 21 s on 4 vCPUs (AMD EPYC).", "r²SCAN single point with band energies, 3 runs (8 atoms, 245 k-points): from 10 s (bands at 11 k-points) to 24 s (bands at 115 k-points) on 4 vCPUs (AMD EPYC), summing to 44 s.", "r²SCAN single point with band energies (8 atoms, 245 k-points, bands at 394 k-points): 19 s on 16 vCPUs (AMD EPYC).", "r²SCAN single point with density of states (8 atoms, 147 k-points, 1,176-point k-mesh for the density of states): 19 s on 4 vCPUs (AMD EPYC).", "r²SCAN+SOC single point with density of states (8 atoms, 147 k-points, 1,176-point k-mesh for the density of states): 47 s on 16 vCPUs (AMD EPYC).", "r²SCAN+SOC single point with band energies (8 atoms, 147 k-points, bands at 10 k-points): 12 s on 16 vCPUs (AMD EPYC).", "The learned potential PET-OMat, first guess at the structure, which DFT may not use (8 atoms): 8 s on 4 vCPUs (AMD EPYC).", "r²SCAN single point, 11 runs: from 5 s (8 atoms, 75 k-points, light settings) to 28 s (16 atoms, 64 k-points, spin-polarised, light settings) on 4 vCPUs (AMD EPYC), summing to 3.0 min.", "r²SCAN single point, 2 runs (16 atoms, spin-polarised): 13 s (64 k-points, light settings) and 24 s (128 k-points) on 16 vCPUs (AMD EPYC).", "r²SCAN single point (128 atoms, 48 k-points, spin-polarised): 11 min on 32 vCPUs (Intel Xeon).", "r²SCAN relaxation, 2 runs (8 atoms, spin-polarised, 5 steps): 17 s (75 k-points) and 20 s (147 k-points) on 4 vCPUs (AMD EPYC).", "r²SCAN relaxation (128 atoms, 3×3×3 k-mesh, spin-polarised, 4 steps): 10 min on 32 vCPUs (AMD EPYC).", "r²SCAN single point with band energies, 2 runs (16 atoms, 128 k-points, spin-polarised): 38 s (bands at 41 k-points) and 66 s (bands at 143 k-points) on 16 vCPUs (AMD EPYC).", "r²SCAN single point with band energies, 2 runs (128 atoms, 48 k-points, spin-polarised): 17 min (bands at 49 k-points) and 33 min (bands at 34 k-points) on 32 vCPUs.", "The learned potential PET-OMat, relaxations of the shaken end members, with the choice of their supercell (128 atoms): 53 s on 4 vCPUs (AMD EPYC).", "icet and the learned potential PET-OMat, search for a special quasirandom structure, and its relaxation to start DFT from (128 atoms): 70 s on 4 vCPUs (AMD EPYC).", "Together these used 40 vCPU-hours.", "Of these, the runs added for a random alloy's supercell (methods run: r²SCAN, a learned potential) used 39 vCPU-hours.", "A calculation may also rest on runs that weren't added for it.", "Its runs, timed or not, include those on its pure end members."]}}